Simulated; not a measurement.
{"formula": "NbPd5Cu2", "space_group": "I4/mmm", "property": "relaxed structure and formation energy", "method": {"name": "r²SCAN", "program": "dft", "known_error": "On alloys and other crystals with few anions or none in our tests, it missed measured formation enthalpies by 0.05 eV per atom and volumes by 1.5% on average. Its competing phases and elements may have used any of our builds. Put on one zero, their energies agreed within 0.13 meV per atom in nine of ten, but about one magnetic run in fifty ended in another state."}, "notes": ["A learned potential took the relaxation's first steps, and DFT finished it. No distortion of lower symmetry was looked for, except any that an order of spins or orbitals brings, so the crystal may be unstable against one.", "The hull is built from a list of measured and predicted phases of these elements, in the same method. Most of those were relaxed by a learned potential and then loosely by DFT, which in a few left the potential's cell as it was.", "In our tests the cohesive energies of 22 transition metals missed by 0.4 eV per atom on average, and a compound carries its elements' errors in proportion.", "The states at the Fermi level are averaged over about 0.1 eV.", "A label such as Pd1 counts that element's sites, in the structure's order.", "The formation energy is relative to bcc Nb, fcc Pd (ferromagnetic in r²SCAN, unlike the real metal; the moments lower that metal by about 10 meV per Pd atom) and fcc Cu.", "Our list of phases has no other structure of this formula, so none was compared."], "structure": {"cell": {"a": 3.967, "c": 14.507}, "sites": [["Nb", "2a", 0, 0, 0], ["Pd", "2b", 0, 0, 0.5], ["Pd", "8g", 0, 0.5, 0.1309], ["Cu", "4e", 0, 0, 0.2523]], "relaxed_in": "r²SCAN", "before_relaxation": {"source": "a guess, made by putting other elements into another crystal's structure, and relaxing or resizing it with learned potentials", "space_group": "I4/mmm", "cell": {"a": 3.931, "c": 14.857}, "sites": [["Nb", "2a", 0, 0, 0], ["Pd", "2b", 0, 0, 0.5], ["Pd", "8g", 0, 0.5, 0.1293], ["Cu", "4e", 0, 0, 0.2525]]}}, "values": {"formation_energy_eV_per_atom": -0.289, "energy_above_hull_meV_per_atom": 0, "cohesive_energy_eV_per_atom": 4.63, "band_gap_eV": 0.0, "states_at_fermi_level_per_eV_per_atom": 0.28, "unenhanced_sommerfeld_coefficient_mJ_per_K2_per_mol_of_atoms": 0.67, "density_g_per_cm3": 10.94, "volume_Å3_per_atom": 14.27, "magnetic_order": "none", "dimensions_of_bonding": 3, "is_polar": false, "nearest_neighbours_Å": {"Pd–Cu": 2.61, "Nb–Pd": 2.75, "Pd–Pd": 2.75}, "neighbours": {"Nb": "12 Pd (8 at 2.75 and 4 at 2.80 Å) [cuboctahedron]", "Pd1": "8 Pd at 2.75 Å and 4 Nb at 2.80 Å [cuboctahedron]", "Pd2": "4 Cu (2 at 2.61 and 2 at 2.65 Å), 2 Nb at 2.75 Å and 6 Pd (2 at 2.75 and 4 at 2.80 Å) [cuboctahedron]", "Cu": "8 Pd (4 at 2.61 and 4 at 2.65 Å) and 4 Cu at 2.81 Å [cuboctahedron]"}, "shortest_distances_of_other_pairs_Å": {"Nb–Cu": 3.66, "Nb–Nb": 3.97}, "lowest_mixture_of_other_formulas": [{"formula": "NbPd6Cu", "space_group": "P4/mmm", "share_of_atoms": 0.5, "formation_energy_eV_per_atom": -0.305, "structure_is_by_analogy": true}, {"formula": "PdCu3", "space_group": "P4/mmm", "share_of_atoms": 0.25, "formation_energy_eV_per_atom": -0.102, "structure_is_from": "the Materials Project"}, {"formula": "NbPd3", "space_group": "Pmmn", "share_of_atoms": 0.25, "formation_energy_eV_per_atom": -0.442, "structure_is_from": "the Materials Project"}], "energy_above_that_mixture_meV_per_atom": -1}, "notes_on_the_results": {"notes": ["The relaxed crystal is itself among the listed phases, one built by analogy with a form of NbPd₅Au₂.", "No lower state came from starting with parallel or opposed spins."]}, "run_times": {"relaxation_and_ground_state": ["The learned potential PET-MAD, first guess at the structure, which DFT may not use (8 atoms): 12 s on 4 vCPUs (AMD EPYC).", "r²SCAN single point, 9 runs: from 8 s (8 atoms, 400 k-points, light settings) to 28 s (16 atoms, 196 k-points, spin-polarised, light settings) on 4 vCPUs (AMD EPYC), summing to 2.0 min.", "r²SCAN single point, 2 runs (16 atoms, spin-polarised, light settings): 13 s (200 k-points) and 23 s (288 k-points) on 16 vCPUs (AMD EPYC).", "r²SCAN relaxation (8 atoms, 400 k-points, 6 steps): 19 s on 4 vCPUs (AMD EPYC).", "r²SCAN single point with band energies (8 atoms, 400 k-points, bands at 172 k-points): 27 s on 4 vCPUs (AMD EPYC).", "Together these used 21 vCPU-minutes."]}}